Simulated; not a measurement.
{"formula": "Ba3As2P4O16", "space_group": "C2/c", "property": "point defect", "of": {"defect": "K on Ba's site", "site": ["Ba", "8f", 0.2125, 0.0695, 0.7742]}, "method": {"name": "HSE06 supercell at one k-point, with the atoms held where r²SCAN left them after a search in PBEsol, and corrected for its size", "program": "VASP 6.6.1, with our DFT code for the band gap and the permittivities, and pydefect 0.10.1 for the correction", "known_error": "Only two deep acceptors' levels were checked, which were 0.06 and 0.13 eV deeper than measured; it binds localised holes less deeply than our study in r²SCAN, by up to 2 eV in the widest gaps."}, "notes": ["Only the nearest neighbours are listed, so longer bonds may be left out.", "The remaining notes are on the crystal's structure and ground state.", "The gap in r²SCAN is typically 20 to 30% too narrow, by our tests."], "caution": "Some of these results are doubtful; see the notes after them.", "structure": {"cell": {"a": 20.761, "b": 8.51, "c": 8.934, "beta": 107.73}, "sites": [["Ba", "4e", 0, 0.0321, 0.25], ["Ba", "8f", 0.2125, 0.0695, 0.7742], ["As", "8f", 0.0946, 0.4818, 0.6779], ["P", "8f", 0.1185, 0.2011, 0.0099], ["P", "8f", 0.1413, 0.3057, 0.4436], ["O", "8f", 0.0657, 0.2972, 0.3834], ["O", "8f", 0.0838, 0.07, 0.072], ["O", "8f", 0.0844, 0.3641, 0.0389], ["O", "8f", 0.1027, 0.1924, 0.8319], ["O", "8f", 0.163, 0.381, 0.6169], ["O", "8f", 0.1647, 0.4337, 0.339], ["O", "8f", 0.1823, 0.1588, 0.4561], ["O", "8f", 0.1945, 0.2054, 0.0928]], "relaxed_in": "r²SCAN", "starting_structure": "a guess, made by putting other elements into another crystal's structure, and relaxing or resizing it with learned potentials"}, "values": {"host_band_gap_eV": 6.17, "stable_charges": [0, -1], "further_charges_may_be_stable": true, "transition_levels": [{"charges": "0/-1", "above_valence_band_eV": 0.66, "below_conduction_band_eV": 5.51}]}, "ground_state": {"method": "r²SCAN", "program": "our DFT code", "energy_above_hull_meV_per_atom": 0, "magnetic_order": "none"}, "notes_on_the_results": {"notes": ["Charges from +1 to −1 were calculated, in a supercell of 100 atoms whose images lie 11.2 Å apart. There, at one mean-value k-point, away from Γ, VASP relaxed ten defect structures with PBEsol, and then, with r²SCAN, the best at each charge that the defect held. A relaxation stops, often at its first step in the second functional, once it is predicted to gain under 4 meV more in the first or 8 meV in the second, and that gain is counted. One that runs out of steps may have up to 50 meV left. The size correction (after Kumagai and Oba) uses a static permittivity of 7.0 to 10.0 by axis. Of two sites it is on the one that is lowest at a charge of −1, by 0.25 eV in PBEsol. Its other charges were started only there, and on another site its levels may differ.", "VASP then ran HSE06 on two of the defect's structures and on the perfect cell, with the atoms held. Those are the states that were stable in r²SCAN or might become so, and the hybrid hasn't tested any other charge. The valence-band top is the perfect cell's highest level, moved by r²SCAN's step from its k-point to the true top, and the gap of 6.2 eV is HSE06's by our DFT code.", "As the Fermi level rises through the gap, the defect's charge goes from 0 to −1. (0/−1) lies 0.66 eV above the valence-band top and 5.51 eV below the conduction-band bottom. No positive state was found to be stable in the gap (but no starting structure put a second hole into the first one's distortion).", "Counting from the valence-band top, the study from r²SCAN's energies, in the same gap, has (0/−1) at 1.58 eV. That study's energy at a charge of 0 isn't plain r²SCAN's, whose self-interaction tends to spread a carrier. The trapped hole's energy is taken from its orbital, as calculated in the same structure without that carrier.", "At a charge of −1, it has 10 O at 2.76 to 3.29 Å, where Ba had 10 O at 2.70 to 3.20 Å. At a charge of 0, with one unpaired electron and 86% of the atoms' spin on two O, it has 10 O at 2.69 to 3.18 Å, where Ba had 10 O at 2.70 to 3.20 Å.", "With self-interaction taken out, the study in r²SCAN traps a hole 1.58 eV from the valence-band top, at a charge of 0. Methods can differ by half an eV or more on such a carrier, even on one structure.", "HSE06 often makes so wide a gap too narrow, by a few tenths of an eV or, in the widest, by over 2 eV, so levels may lie further from one edge or both than is given, and one just inside the true gap may be missed."]}, "run_times": {"this_property": ["Our DFT code, r²SCAN single point (50 atoms, 15 k-points): 16 s on 16 vCPUs (Intel Xeon).", "Our DFT code, HSE06 single point with band energies (50 atoms, 9 k-points, bands at 3 k-points): 8.6 min on 16 vCPUs (Intel Xeon).", "Our DFT code, r²SCAN single point with band energies (50 atoms, 36 k-points, bands at 4 k-points): 11 s on 16 vCPUs (AMD EPYC).", "Our DFT code, r²SCAN DFPT Γ-point phonons, permittivity and Born charges with their ground state (50 atoms, 15 k-points, further k-points of its own for the field's response): 4.7 min on 16 vCPUs (Intel Xeon).", "pydefect, finite-size charge corrections, 19 runs: 2 to 4 s each on 4 vCPUs (AMD EPYC), summing to 46 s.", "Its runs, timed or not, include those on the perfect crystal, and the semilocal search for the defect's structures."]}}